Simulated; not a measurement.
{"formula": "Na2Sc2RhO6", "space_group": "C2/m", "property": "magnetic ground state among collinear orders", "method": {"name": "r²SCAN", "program": "dft", "known_error": "On insulators without a U in our tests, it told rightly whether a magnet has a net moment or is an antiferromagnet in 124 of 135, missed measured ordered moments by 0.4 μB on average, and gave an order to 9 of 22 that really have none. Its competing phases and elements may have used any of our builds. Put on one zero, their energies agreed within 0.13 meV per atom in nine of ten, but about one magnetic run in fifty ended in another state."}, "notes": ["The moments are spins alone, and a site's is that within a sphere whose radius is about 0.4 of its atom's shortest bond. That holds only a third to three quarters of a 4d or 5d ion's spin.", "A label such as O2 counts that element's sites, in the structure's order."], "caution": "Some of these results are doubtful; see the notes after them.", "structure": {"cell": {"a": 5.388, "b": 9.205, "c": 5.753, "beta": 107.53}, "sites": [["Na", "4g", 0, 0.1612, 0], ["Sc", "4h", 0, 0.3372, 0.5], ["Rh", "2c", 0, 0, 0.5], ["O", "4i", 0.2592, 0, 0.2994], ["O", "8j", 0.2183, 0.1626, 0.6944]], "relaxed_in": "r²SCAN", "starting_structure": "a calculated one from the Alexandria database"}, "values": {"magnetic_order": "antiferromagnetic", "kind_of_order_is_decided_in_this_method": false, "net_moment_μB_per_formula_unit": 0.0, "site_moments_μB": {"Rh": [0.56, -0.56], "O2": [0.07, -0.07]}, "list_of_orders": [{"order": "the ground state's order (spins opposed in none of the Rh–Rh pairs at 5.33 Å and all at 5.75 Å)", "energy_meV_per_magnetic_atom": -0.7}, {"order": "parallel spins", "energy_meV_per_magnetic_atom": 0}, {"order": "spins opposed in half of the Rh–Rh pairs at 5.33 Å and none at 5.75 Å", "energy_meV_per_magnetic_atom": 0.4}, {"order": "spins opposed in half of the Rh–Rh pairs at 5.33 Å and all at 5.75 Å", "energy_meV_per_magnetic_atom": 1.3}, {"order": "spins opposed in all of the Rh–Rh pairs at 5.33 Å and all at 5.75 Å", "energy_meV_per_magnetic_atom": 1.5}]}, "ground_state": {"method": "r²SCAN", "program": "dft", "energy_above_hull_meV_per_atom": 60}, "notes_on_the_results": {"notes": ["By their coarse meshes of k-points, the list's energies can be several meV off.", "The magnetic order is undecided, since the lowest states are too close to rank with confidence. One of them has a net moment of 1.0 μB per formula unit, and the values are for another. Spins are parallel out to 5.39 Å, and opposed in all of the Rh–Rh pairs at 5.75 Å and in all at 6.59 Å. The spins form alternating (001) layers, 5.5 Å apart.", "This is the lowest state found from seven collinear starts. The list's distances and energies, per Rh, are from rougher runs with fewer k-points, on the structure relaxed from parallel spins. With the full k-points, and relaxed only where that promised a gain, this state lies 0.7 meV per Rh below parallel spins. Relaxing this order promised next to no gain, so its structure is the one to which the parallel start relaxed. The gap depends on the order: in r²SCAN and on the same k-points, another state, with a net moment of 1.0 μB per formula unit, has a gap that is 0.09 eV narrower. In the rougher runs, an opposed order at +0.4 meV per Rh has a gap in r²SCAN that is 0.19 eV wider than parallel spins'. The list leaves out further states, from +2.3 up.", "Without a U, the gap in r²SCAN of a compound with moments on an open d shell can be several times too narrow.", "The ground state leaves out spin–orbit coupling, which is strong on Rh, and can change or remove the moments, and with them the order and any gap."]}}